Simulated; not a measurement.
{"formula": "Ba3In2O6", "space_group": "I4/mmm", "property": "point defect", "of": {"defect": "interstitial H"}, "method": {"name": "DD-RSH-CAM supercell at one k-point, with the atoms held where r²SCAN left them after a search in PBEsol, and corrected for its size", "program": "VASP 6.6.1, with our DFT code for the band gap and the permittivities, and pydefect 0.10.1 for the correction", "known_error": "Hydrogen's levels were 0.13 eV from measured ones on average in eight semiconductors."}, "notes": ["Charges from +1 to −1 were calculated, in a supercell of 99 atoms whose images lie 12.6 Å apart. There, at one mean-value k-point, away from Γ, VASP relaxed eleven defect structures with PBEsol, and then, with r²SCAN, the best at each charge that the defect held. A relaxation stops, often at its first step in the second functional, once it is predicted to gain under 4 meV more in the first or 8 meV in the second, and that gain is counted. One that runs out of steps may have up to 50 meV left. The size correction (after Kumagai and Oba) uses a static permittivity of 17 to 25 by axis.", "Only its likeliest places were calculated, so a lower one may have been missed. Only the nearest neighbours are listed, so longer bonds may be left out.", "In our tests on nine oxides of Zn, Cd or main-group metals, DD-RSH-CAM's gap was always wider than the measured one, by 0.7 eV on average. So this gap may be too wide, and levels may lie nearer one edge or both than is given.", "The remaining notes are on the crystal's structure and ground state.", "The gap of an oxide of Zn, Cd, In or tetravalent Sn in r²SCAN is often half the real one."], "values": {"host_band_gap_eV": 3.1, "stable_charges": [1, -1], "transition_levels": [{"charges": "+1/-1", "above_valence_band_eV": 2.73, "below_conduction_band_eV": 0.38}]}, "structure": {"cell": {"a": 4.203, "c": 21.653}, "sites": [["Ba", "2a", 0, 0, 0], ["Ba", "4e", 0, 0, 0.1831], ["In", "4e", 0, 0, 0.3977], ["O", "4e", 0, 0, 0.3016], ["O", "8g", 0, 0.5, 0.084]], "relaxed_in": "r²SCAN", "starting_structure": "a measured one from the Crystallography Open Database"}, "ground_state": {"method": "r²SCAN", "program": "our DFT code", "energy_above_hull_meV_per_atom": 0, "magnetic_order": "none"}, "notes_on_the_results": {"notes": ["VASP then ran DD-RSH-CAM on two of the defect's structures and on the perfect cell, with the atoms held. Those are the states that were stable in r²SCAN or might become so, and the hybrid hasn't tested any other charge. The valence-band top is the perfect cell's highest level, moved by r²SCAN's step from its k-point to the true top, and the gap of 3.1 eV is DD-RSH-CAM's by our DFT code. DD-RSH-CAM's share of exact exchange falls from 100% at short range to 24% at long range, which is the inverse of the crystal's electronic permittivity, and is half way between at 0.4 Å.", "As the Fermi level rises through the gap, the defect's charge goes from +1 to −1. (+1/−1) lies 2.73 eV above the valence-band top and 0.38 eV below the conduction-band bottom. It takes more than one electron at once (negative U), and there the charge 0 lies 0.37 eV higher by a hydrogen-like estimate.", "Counting from the valence-band top, the study from r²SCAN's energies, in HSE06's gap of 2.1 eV, has (+1/−1) at 1.81 eV. That puts (+1/−1) 0.29 eV below HSE06's conduction-band bottom.", "At a charge of +1, it has 1 O at 1.02 Å. At a charge of −1, it has 2 In at 2.06 Å and 4 Ba at 2.94 Å."]}, "run_times": {"this_property": ["Our DFT code, r²SCAN DFPT permittivity and Born charges with their ground state (11 atoms, 100 k-points, further k-points of its own for the field's response): 10 s on 16 vCPUs (AMD EPYC).", "Our DFT code, RPA@r²SCAN dielectric matrix at one q-point with its ground state (11 atoms, 9 k-points, 798 empty bands, 150 eV screening cutoff): 16 s on 16 vCPUs (AMD EPYC).", "Our DFT code, DD-RSH-CAM single point (11 atoms, 147 k-points): 66 s on 16 vCPUs (AMD EPYC).", "Our DFT code, DD-RSH-CAM's screened stand-in single point with band energies (11 atoms, 147 k-points, bands at 2 k-points): 2.4 min on 16 vCPUs (AMD EPYC).", "Our DFT code, r²SCAN single point (11 atoms, 64 k-points): 6 s on 4 vCPUs (AMD EPYC).", "Our DFT code, HSE06 single point with band energies (11 atoms, 147 k-points, bands at 2 k-points): 84 s on 16 vCPUs (AMD EPYC).", "Our DFT code, r²SCAN single point with band energies (11 atoms, 147 k-points, bands at 4 k-points): 22 s on 4 vCPUs (Intel Xeon).", "Our DFT code, r²SCAN DFPT Γ-point phonons, permittivity and Born charges with their ground state (11 atoms, 100 k-points, further k-points of its own for the field's response): 35 s on 16 vCPUs (AMD EPYC).", "pydefect, finite-size charge corrections, 13 runs: 2 to 3 s each on 4 vCPUs, summing to 30 s.", "Its runs, timed or not, include those on the perfect crystal, and the semilocal search for the defect's structures."]}}